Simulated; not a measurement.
{"formula": "CsRhUSe3", "space_group": "Cmcm", "property": "Bader charges", "method": {"name": "r²SCAN+rVV10, with Bader's analysis of the density", "program": "our DFT code", "known_error": "In our tests on over 100 crystals, our DFT code's and VASP's mean charges of an element differed by 0.01 e in the median, and by about 0.3 e at most, in perchlorates, where our DFT code's match a calculation with all the electrons."}, "notes": ["Sites are numbered by element in the order of the structure's list, and are given only where an element's atoms differ by 0.05 e or more.", "A Bader charge is not an oxidation state: in a salt it's usually smaller, and in an alloy it also counts how the atoms share the space.", "Our own script averages the atoms' charges, and gives any maximum of the density on a bond between two like atoms of a non-metal or metalloid to those atoms.", "Electrons between the atoms, as in an electride, count as an atom's unless the density has a maximum there.", "The values leave out spin–orbit coupling.", "The remaining notes are on the crystal's structure and ground state.", "A partly filled 5f shell has several states in r²SCAN, and a calculation can end in one that is up to 0.1 eV per atom above the lowest, with another gap and another ranking of the magnetic orders.", "The ground state's moments on uranium are the spins alone, without the orbital moments that spin–orbit coupling brings. The real moments on uranium, and their order, may be quite different, or they may vanish.", "r²SCAN puts the filled 5f levels of uranium too high and the empty ones too low, which can close a gap.", "r²SCAN+rVV10 can give a metal moments that are too large, or that the real one lacks, and can choose the wrong order."], "caution": "The crystal's structure or ground state is in some doubt; see the notes after the results.", "values": {"mean_charges_e": {"Cs": 0.79, "Rh": -0.13, "U": 1.84, "Se": -0.83}, "charges_of_unlike_sites_e": {"Se1": -0.66, "Se2": -0.92}, "mean_basin_volumes_Å3": {"Cs": 35.0, "Rh": 19.7, "U": 19.3, "Se": 30.2}}, "structure": {"cell": {"a": 3.834, "b": 16.452, "c": 10.446}, "sites": [["Cs", "4c", 0, 0.2563, 0.25], ["Rh", "4c", 0, 0.53, 0.25], ["U", "4a", 0, 0, 0], ["Se", "4c", 0, 0.9384, 0.25], ["Se", "8f", 0, 0.3784, 0.5551]], "relaxed_in": "r²SCAN+rVV10", "starting_structure": "a calculated one from the Alexandria database"}, "ground_state": {"method": "r²SCAN+rVV10", "program": "our DFT code", "energy_above_hull_meV_per_atom": 29, "magnetic_order": "antiferromagnetic", "kind_of_order_is_decided_in_this_method": false}, "notes_on_the_results": {"notes": ["The remaining notes are on the crystal's structure and ground state.", "The magnetic order is undecided, since the lowest states are too close to rank with confidence."]}, "run_times": {"this_property": ["Our DFT code, r²SCAN+rVV10 single point with Bader charges (24 atoms, 160 k-points, spin-polarised): 7.3 min on 16 vCPUs (Intel Xeon)."]}}